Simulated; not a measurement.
{"formula": "CuAl2", "space_group": "I4/mcm", "property": "pair of antisites", "of": {"defect": "Al and Cu on each other's sites", "charge": 0}, "method": {"name": "r²SCAN supercell, relaxed in a fixed cell", "program": "dft", "known_error": "It wasn't checked against measurement; in seven tests a larger cell changed it by up to 0.34 eV, and may change it by more where the two atoms aren't neighbours or leave their sites."}, "notes": ["Two nearby atoms of unlike elements, from among Al and Cu, were exchanged in a supercell of 48 atoms that repeats every 9.6 Å, and all atoms were relaxed in the fixed cell.", "The remaining notes are on the crystal's structure and ground state.", "A real form can lie above another if it is made at high pressure or temperature. DFT can also misrank two forms, as r²SCAN puts rutile above anatase, and hcp Co above bcc."], "structure": {"cell": {"a": 5.997, "c": 4.805}, "sites": [["Cu", "4a", 0, 0, 0.25], ["Al", "8h", 0.1593, 0.6593, 0]], "relaxed_in": "r²SCAN", "starting_structure": "a measured one from the Crystallography Open Database"}, "values": {"energy_to_exchange_two_nearby_atoms_eV": 1.19}, "ground_state": {"method": "r²SCAN", "program": "dft", "energy_above_hull_meV_per_atom": 52, "magnetic_order": "none"}, "notes_on_the_results": {"notes": ["The pair is Al–Cu (2.56 Å), whose exchange takes 1.19 eV.", "The mean distance to the atoms that were nearest to each site goes from 2.66 to 2.63 Å with Cu on Al's site and from 2.52 to 2.59 Å with Al on Cu's site.", "A learned potential (PET-OMat) gave DFT its first guess, and found no other low minimum by pushing the atoms around this pair, leaving aside any in which it goes back.", "The remaining notes are on the crystal's structure and ground state.", "The crystal lies 52 meV per atom above another structure of this formula, one from the Materials Project in space group Fm-3m."]}, "run_times": {"this_property": ["The learned potential PET-OMat, relaxations of a supercell with an antisite pair (48 atoms, 1 defect position): 36 s on 16 vCPUs (AMD EPYC).", "r²SCAN relaxation in a fixed cell, 2 runs (48 atoms, 3×3×3 k-mesh): 3.4 min (3 steps) and 4.2 min (4 steps) on 16 vCPUs.", "r²SCAN single point, 3 runs (48 atoms): from 2.7 min (3×3×3 k-mesh, spin-polarised) to 8.3 min (6×6×6 k-mesh) on 16 vCPUs, summing to 14 min.", "r²SCAN single point, 2 runs (6 atoms): 4 s (6×6×6 k-mesh) and 25 s (12×12×12 k-mesh) on 4 vCPUs (Intel Xeon).", "Together these used 5.9 vCPU-hours.", "Its runs, timed or not, include those on the perfect crystal."]}}